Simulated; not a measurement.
{"material": "KNbO₃/Ba₀.₅Sr₀.₅Zr₀.₂₅Ti₀.₇₅O₃ on K₀.₅Ag₀.₅NbO₃(001)", "family": "junctions of perovskite oxides", "design": {"substrate": "K0.5Ag0.5NbO3", "face": "001", "first": "KNbO3", "second": "Ba0.5Sr0.5Zr0.25Ti0.75O3"}, "junction": "KNbO₃/Ba₀.₅Sr₀.₅Zr₀.₂₅Ti₀.₇₅O₃ on K₀.₅Ag₀.₅NbO₃(001)", "structure": "perovskite", "substrate": "K₀.₅Ag₀.₅NbO₃", "face": "(001)", "method": {"program": "dft", "version": "0.2.0 for most permittivities and relaxations of superlattices", "settings": "PAW at 520 eV. Each layer is relaxed in r²SCAN as a strained bulk crystal. Its band edges are those of a dielectric-dependent hybrid, which is PBE0 with its share of exact exchange set once to the inverse of the layer's electronic permittivity in r²SCAN. r²SCAN adds the shifts from a finer k-mesh and from spin–orbit coupling. The potentials at the atoms of an r²SCAN superlattice line up the two layers, whose middles are held while the interfaces relax, and the barriers are the mean of its two interfaces'."}, "check_against_measurements": {"summary": "The barrier for holes was compared with five measured junctions (Schafranek et al., 2011; Treske et al., 2015; Baniecki et al., 2017; Kim et al., 2019; Hoffmann et al., 2026), which are too few for a verdict. Two of the five are photoemission values that their authors think 0.3 and 0.4 eV too small, and two more junctions were left out since laboratories disagree. Its mean error was 0.58 eV in a value, more than the measured values' mean size of 0.34 eV, and 0.43 eV in a change between two junctions, which beats predicting no change (0.73 eV) only through one of the five. Two barriers calculated as 1.1 eV were measured as 0.16 and 0.30 eV, and one calculated as −0.54 eV as 0.15 eV. HSE06, which hadn't been chosen beforehand, did better on the same five, with 0.37 eV in a value and 0.16 eV in a change. The barrier for electrons did worse than predicting no change, with a mean error of 1.2 eV on six junctions, whose values were derived from valence offsets and gaps, or from tunnelling fits that their authors call underestimates (Kim et al., 2017 and 2019; Cho et al., 2021). Alloys and the gaps are unchecked.", "properties": {"barrier for holes": {"bar": "missed, with too few cases, an error in a change of 0.43 eV, against a bar of 0.35 and 0.73 for predicting no change, and an error in a value of 0.58 eV, against a bar of 0.17", "least_change_taken_as_resolved": "0.75 eV"}}, "failed": {"barrier for electrons": "an error in a change of 0.83 eV, against a bar of 0.13 and 0.27 for predicting no change"}}, "warnings": "An alloy is one small ordered cell, the interfaces are undoped, and the atoms don't vibrate. Whether a layer could be grown, or would relax its strain, separate or take another structure, is untested. Each bulk layer keeps a centre of inversion, so a ferroelectric is calculated unpolarised. The superlattice's free planes can polarise. In five junctions with a titanate, barring their moves in the plane changed the r²SCAN line-up by up to 0.05 eV. Relaxed in the DFT code's r²SCAN, eleven alloys' lattice constants lay from 0.1% below to 0.8% above the interpolated ones, so an alloy's strains can be out by that much. Two B cations in equal amounts are in rock-salt order, whose gap may be far from a random alloy's. The layers share an AO plane at one interface and a BO₂ plane at the other, and the barriers are the mean of the two. Those planes leave no charge even where the cations' valences differ, so any electron gas is left out.", "definitions": "The barrier for electrons is the second layer's conduction edge less the first's, and that for holes is the first's valence edge less the second's. Of the four methods, the last is the result, and the only one that the check against measurements speaks of. The substrate only sets the lattice in the plane. Strain is positive under tension, against a lattice that in an alloy is interpolated linearly between calculated ones.", "barriers_from_the_first_layer_into_the_second_eV": {"r²SCAN": {"electrons": 0.498, "holes": -0.153}, "HSE06": {"electrons": 0.686, "holes": -0.15}, "dielectric-dependent hybrid": {"electrons": 0.661, "holes": -0.086}, "that hybrid with spin–orbit coupling": {"electrons": 0.699, "holes": -0.082}}, "calculated_alignment": "between straddling and staggered, as one barrier is under 0.1 eV", "layers": [{"material": "KNbO₃", "is_an_ordered_model_of_an_alloy": false, "strains_along_the_cell_vectors_in_the_plane_percent": [-0.87, -0.87], "principal_strains_in_the_plane_percent": [-0.87, -0.87], "strain_along_the_growth_percent": 0.33, "mean_bonds_A": {"Nb–O": 1.989}, "mean_B_O_B_angles_degrees": {"in the plane": 179.9, "across the plane": 179.9}, "electronic_permittivity_r2scan": 5.69, "share_of_exact_exchange": 0.176, "orbitals_of_the_edges_r2scan": {"valence": {"O 2p": 1.0}, "conduction": {"Nb 4d": 1.0}}, "gap_eV": {"r²SCAN": 1.97, "HSE06": 2.855, "dielectric-dependent hybrid": 2.976, "that hybrid with spin–orbit coupling": 2.931}, "structure_before_relaxing_A": {"symbols": ["O", "O", "O", "O", "O", "O", "O", "O", "O", "O", "O", "O", "Nb", "Nb", "Nb", "Nb", "K", "K", "K", "K"], "cell": [[5.603, 0.0, 0.0], [0.0, 5.603, 0.0], [0.0, 0.0, 8.033862]], "positions": [[1.260675, 1.540825, -0.200875], [4.062175, 1.260675, 0.200875], [1.540825, 4.342325, -0.200875], [4.342325, 4.062175, 0.200875], [0.28011, 0.0, 2.008466], [2.52139, 2.8015, 2.008466], [1.260675, 1.540825, 4.217806], [4.062175, 1.260675, 3.816056], [1.540825, 4.342325, 4.217806], [4.342325, 4.062175, 3.816056], [-0.28011, 0.0, 6.025397], [3.08161, 2.8015, 6.025397], [0.0, 0.0, 0.0], [2.8015, 2.8015, 0.0], [0.0, 0.0, 4.016931], [2.8015, 2.8015, 4.016931], [2.8015, 0.0, 2.008466], [0.0, 2.8015, 2.008466], [2.8015, 0.0, 6.025397], [0.0, 2.8015, 6.025397]]}, "structure_after_relaxing_A": {"symbols": ["O", "O", "O", "O", "O", "O", "O", "O", "O", "O", "O", "O", "Nb", "Nb", "Nb", "Nb", "K", "K", "K", "K"], "cell": [[5.603, 0.0, 0.0], [0.0, 5.603, 0.0], [0.0, 0.0, 8.018561]], "positions": [[1.400107, 1.401384, 8.017717], [4.201607, 1.400116, 0.000844], [1.401393, 4.202884, 8.017717], [4.202893, 4.201616, 0.000844], [0.001002, 0.000122, 2.00464], [2.800498, 2.801622, 2.00464], [1.400107, 1.401384, 4.010124], [4.201607, 1.400116, 4.008437], [1.401393, 4.202884, 4.010124], [4.202893, 4.201616, 4.008437], [5.601998, -0.000122, 6.013921], [2.802502, 2.801378, 6.013921], [0.0, 0.0, 0.0], [2.8015, 2.8015, 0.0], [0.0, -0.0, 4.00928], [2.8015, 2.8015, 4.00928], [2.801461, -1.3e-05, 2.00464], [3.9e-05, 2.801487, 2.00464], [2.801539, 1.3e-05, 6.013921], [-3.9e-05, 2.801513, 6.013921]]}}, {"material": "Ba₀.₅Sr₀.₅Zr₀.₂₅Ti₀.₇₅O₃", "is_an_ordered_model_of_an_alloy": true, "strains_along_the_cell_vectors_in_the_plane_percent": [-0.99, -0.99], "principal_strains_in_the_plane_percent": [-0.99, -0.99], "strain_along_the_growth_percent": 0.99, "mean_bonds_A": {"Zr–O": 2.069, "Ti–O": 1.974}, "mean_B_O_B_angles_degrees": {"in the plane": 173.6, "across the plane": 180.0}, "electronic_permittivity_r2scan": 5.37, "share_of_exact_exchange": 0.186, "orbitals_of_the_edges_r2scan": {"valence": {"O 2p": 0.994}, "conduction": {"Ti 3d": 0.996}}, "gap_eV": {"r²SCAN": 2.315, "HSE06": 3.392, "dielectric-dependent hybrid": 3.551, "that hybrid with spin–orbit coupling": 3.548}, "structure_before_relaxing_A": {"symbols": ["O", "O", "O", "O", "O", "O", "O", "O", "O", "O", "O", "O", "Zr", "Ti", "Ti", "Ti", "Ba", "Sr", "Ba", "Sr"], "cell": [[5.603, 0.0, 0.0], [0.0, 5.603, 0.0], [0.0, 0.0, 8.051903]], "positions": [[1.260675, 1.540825, -0.201273], [4.062175, 1.260675, 0.201273], [1.540825, 4.342325, -0.201273], [4.342325, 4.062175, 0.201273], [0.280184, 0.0, 2.012976], [2.521316, 2.8015, 2.012976], [1.260675, 1.540825, 4.227225], [4.062175, 1.260675, 3.824678], [1.540825, 4.342325, 4.227225], [4.342325, 4.062175, 3.824678], [-0.280184, 0.0, 6.038927], [3.081684, 2.8015, 6.038927], [0.0, 0.0, 0.0], [2.8015, 2.8015, 0.0], [0.0, 0.0, 4.025951], [2.8015, 2.8015, 4.025951], [2.8015, 0.0, 2.012976], [0.0, 2.8015, 2.012976], [2.8015, 0.0, 6.038927], [0.0, 2.8015, 6.038927]]}, "structure_after_relaxing_A": {"symbols": ["O", "O", "O", "O", "O", "O", "O", "O", "O", "O", "O", "O", "Zr", "Ti", "Ti", "Ti", "Ba", "Sr", "Ba", "Sr"], "cell": [[5.603, 0.0, 0.0], [0.0, 5.603, 0.0], [6.2e-05, 2.5e-05, 8.082946]], "positions": [[1.293854, 1.599849, 8.08279], [4.038762, 1.33206, -7.2e-05], [1.5643, 4.270965, 8.083019], [4.309207, 4.003176, 0.000156], [5.2e-05, 0.000213, 2.094431], [2.80146, 2.801391, 2.051036], [1.398181, 1.404114, 4.041601], [4.243512, 1.442467, 4.041551], [1.35955, 4.160558, 4.041396], [4.204881, 4.198911, 4.041346], [5.60301, -0.000188, 5.988515], [2.801602, 2.801634, 6.03191], [-0.0, 0.0, 0.0], [2.8015, 2.8015, 0.0], [3.1e-05, 1.3e-05, 4.041473], [2.801531, 2.801513, 4.041473], [2.801533, -1.2e-05, 2.071917], [4.4e-05, 2.801479, 2.091638], [2.801529, 3.7e-05, 6.011029], [1.7e-05, 2.801547, 5.991308]]}}], "superlattice": {"thicknesses_A": {"Ba₀.₅Sr₀.₅Zr₀.₂₅Ti₀.₇₅O₃": 22.2, "KNbO₃": 26.1}, "atoms_held": [1, 3, 6, 8, 11, 14, 17, 20, 23, 26, 29, 31, 34, 36, 39, 42, 45, 48, 51, 53, 56, 59, 63, 66, 70, 73, 76, 79, 82, 85, 89, 92, 95, 98, 102, 105, 108, 111, 115, 118], "structure_before_relaxing_A": {"symbols": ["O", "O", "O", "O", "O", "O", "O", "O", "O", "O", "O", "O", "O", "O", "O", "O", "O", "O", "O", "O", "O", "O", "O", "O", "O", "O", "O", "O", "O", "O", "O", "O", "O", "Zr", "Zr", "Zr", "Ti", "Ti", "Ti", "Ti", "Ti", "Ti", "Ti", "Ti", "Ba", "Ba", "Ba", "Sr", "Sr", "Sr", "Ba", "Ba", "Sr", "Sr", "Sr", "O", "O", "O", "O", "O", "O", "O", "O", "O", "O", "O", "O", "O", "O", "O", "O", "O", "O", "O", "O", "O", "O", "O", "O", "O", "O", "O", "O", "O", "O", "O", "O", "O", "O", "O", "O", "O", "O", "O", "Nb", "Nb", "Nb", "Nb", "Nb", "Nb", "Nb", "Nb", "Nb", "Nb", "Nb", "Nb", "Nb", "K", "K", "K", "K", "K", "K", "K", "K", "K", "K", "K", "K", "K"], "cell": [[5.603, 0.0, 0.0], [0.0, 5.603, 0.0], [0.00017, 6.9e-05, 48.288425]], "positions": [[1.293963, 1.599893, 48.288269], [1.293854, 1.599849, 8.08279], [1.293916, 1.599874, 16.165736], [4.038824, 1.332085, 8.082874], [4.038886, 1.33211, 16.16582], [1.564238, 4.27094, 7.3e-05], [1.5643, 4.270965, 8.083019], [1.564362, 4.27099, 16.165965], [4.309269, 4.003201, 8.083102], [4.309331, 4.003226, 16.166048], [5.2e-05, 0.000213, 2.094431], [0.000114, 0.000238, 10.177377], [0.000176, 0.000263, 18.260323], [2.80146, 2.801391, 2.051036], [2.801522, 2.801416, 10.133982], [2.801584, 2.801441, 18.216928], [1.398181, 1.404114, 4.041601], [1.398243, 1.404139, 12.124547], [1.398305, 1.404164, 20.207493], [4.243512, 1.442467, 4.041551], [4.243574, 1.442492, 12.124497], [4.243636, 1.442517, 20.207443], [1.35955, 4.160558, 4.041396], [1.359612, 4.160583, 12.124342], [1.359674, 4.160608, 20.207288], [4.204881, 4.198911, 4.041346], [4.204943, 4.198936, 12.124292], [4.205005, 4.198961, 20.207238], [5.60301, 5.602812, 5.988515], [7.2e-05, 5.602837, 14.071461], [2.801602, 2.801634, 6.03191], [2.801664, 2.801659, 14.114856], [2.801726, 2.801684, 22.197802], [0.0, -0.0, -0.0], [6.2e-05, 2.5e-05, 8.082946], [0.000124, 5e-05, 16.165892], [2.801562, 2.801525, 8.082946], [2.801624, 2.80155, 16.165892], [3.1e-05, 1.3e-05, 4.041473], [9.3e-05, 3.8e-05, 12.124419], [0.000155, 6.3e-05, 20.207365], [2.801531, 2.801513, 4.041473], [2.801593, 2.801538, 12.124419], [2.801655, 2.801563, 20.207365], [2.801533, 5.602988, 2.071917], [2.801595, 5.603013, 10.154863], [2.801657, 3.8e-05, 18.237809], [4.4e-05, 2.801479, 2.091638], [0.000106, 2.801504, 10.174584], [0.000168, 2.801529, 18.25753], [2.801529, 3.7e-05, 6.011029], [2.801591, 6.2e-05, 14.093975], [5.603017, 2.801547, 5.991308], [7.9e-05, 2.801572, 14.074254], [0.000141, 2.801597, 22.1572], [1.400277, 1.401453, 24.231898], [1.400277, 1.401453, 32.250459], [1.400277, 1.401453, 40.26902], [4.201778, 1.400185, 24.233586], [4.201778, 1.400185, 32.252147], [4.201778, 1.400185, 40.270708], [4.201607, 1.400116, 0.000844], [1.401564, 4.202953, 24.231898], [1.401564, 4.202953, 32.250459], [1.401564, 4.202953, 40.26902], [4.203064, 4.201685, 24.233586], [4.203064, 4.201685, 32.252147], [4.203064, 4.201685, 40.270708], [4.202893, 4.201616, 0.000844], [0.001172, 0.000191, 26.237382], [0.001172, 0.000191, 34.255943], [0.001172, 0.000191, 42.274504], [2.800668, 2.801691, 26.237382], [2.800668, 2.801691, 34.255943], [2.800668, 2.801691, 42.274504], [1.400277, 1.401453, 28.242866], [1.400277, 1.401453, 36.261427], [1.400277, 1.401453, 44.279988], [4.201778, 1.400185, 28.241179], [4.201778, 1.400185, 36.25974], [4.201778, 1.400185, 44.278301], [1.401564, 4.202953, 28.242866], [1.401564, 4.202953, 36.261427], [1.401564, 4.202953, 44.279988], [4.203064, 4.201685, 28.241179], [4.203064, 4.201685, 36.25974], [4.203064, 4.201685, 44.278301], [5.602168, 5.602947, 22.228102], [5.602168, 5.602947, 30.246663], [5.602168, 5.602947, 38.265224], [5.602168, 5.602947, 46.283785], [2.802673, 2.801447, 30.246663], [2.802673, 2.801447, 38.265224], [2.802672, 2.801447, 46.283785], [0.00017, 6.9e-05, 24.232742], [0.00017, 6.9e-05, 32.251303], [0.00017, 6.9e-05, 40.269864], [2.80167, 2.801569, 24.232742], [2.80167, 2.801569, 32.251303], [2.80167, 2.801569, 40.269864], [2.8015, 2.8015, 0.0], [0.00017, 6.9e-05, 28.242022], [0.00017, 6.9e-05, 36.260583], [0.00017, 6.9e-05, 44.279144], [2.80167, 2.801569, 28.242022], [2.80167, 2.801569, 36.260583], [2.80167, 2.801569, 44.279144], [2.801632, 5.6e-05, 26.237382], [2.801632, 5.6e-05, 34.255943], [2.801632, 5.603056, 42.274504], [0.000209, 2.801556, 26.237382], [0.000209, 2.801556, 34.255943], [0.000209, 2.801556, 42.274504], [2.80171, 8.2e-05, 22.228102], [2.801709, 8.2e-05, 30.246663], [2.80171, 8.2e-05, 38.265224], [2.80171, 8.2e-05, 46.283785], [0.000131, 2.801582, 30.246663], [5.603132, 2.801582, 38.265224], [5.603132, 2.801582, 46.283785]]}, "structure_after_relaxing_A": {"symbols": ["O", "O", "O", "O", "O", "O", "O", "O", "O", "O", "O", "O", "O", "O", "O", "O", "O", "O", "O", "O", "O", "O", "O", "O", "O", "O", "O", "O", "O", "O", "O", "O", "O", "Zr", "Zr", "Zr", "Ti", "Ti", "Ti", "Ti", "Ti", "Ti", "Ti", "Ti", "Ba", "Ba", "Ba", "Sr", "Sr", "Sr", "Ba", "Ba", "Sr", "Sr", "Sr", "O", "O", "O", "O", "O", "O", "O", "O", "O", "O", "O", "O", "O", "O", "O", "O", "O", "O", "O", "O", "O", "O", "O", "O", "O", "O", "O", "O", "O", "O", "O", "O", "O", "O", "O", "O", "O", "O", "O", "Nb", "Nb", "Nb", "Nb", "Nb", "Nb", "Nb", "Nb", "Nb", "Nb", "Nb", "Nb", "Nb", "K", "K", "K", "K", "K", "K", "K", "K", "K", "K", "K", "K", "K"], "cell": [[5.603, 0.0, 0.0], [0.0, 5.603, 0.0], [0.00017, 6.9e-05, 48.288425]], "positions": [[1.266772, 1.612766, 48.463522], [1.293854, 1.599849, 8.08279], [1.293343, 1.602915, 16.160511], [4.038824, 1.332085, 8.082874], [4.033185, 1.329183, 16.174065], [1.586946, 4.319401, 0.079931], [1.5643, 4.270965, 8.083019], [1.569965, 4.271216, 16.172032], [4.309269, 4.003201, 8.083102], [4.309933, 3.998051, 16.168192], [0.009552, -0.002346, 2.125028], [0.000114, 0.000238, 10.177377], [0.002719, 0.029665, 18.276799], [2.820981, 2.80305, 2.11657], [2.801522, 2.801416, 10.133982], [2.799914, 2.80925, 18.235861], [1.425607, 1.413616, 4.082458], [1.398243, 1.404139, 12.124547], [1.390541, 1.472459, 20.216799], [4.275522, 1.435376, 4.078743], [4.243574, 1.442492, 12.124497], [4.23323, 1.491836, 20.215449], [1.386752, 4.150011, 4.078888], [1.359612, 4.160583, 12.124342], [1.348214, 4.20173, 20.227338], [4.236288, 4.20761, 4.083927], [4.204943, 4.198936, 12.124292], [4.23908, 4.221064, 20.224274], [5.616735, 5.603084, 6.008449], [7.2e-05, 5.602837, 14.071461], [2.819049, 2.801583, 6.064767], [2.801664, 2.801659, 14.114856], [2.805122, 2.802617, 22.241804], [-0.006819, 0.000621, 0.002306], [6.2e-05, 2.5e-05, 8.082946], [5.7e-05, -0.004731, 16.186538], [2.801562, 2.801525, 8.082946], [2.800519, 2.796865, 16.123906], [-0.075968, 0.001546, 4.061171], [9.3e-05, 3.8e-05, 12.124419], [-0.000937, -0.102687, 20.251067], [2.718808, 2.801695, 4.075971], [2.801593, 2.801538, 12.124419], [2.801375, 2.706092, 20.152086], [2.783184, 5.60466, 2.134243], [2.801595, 5.603013, 10.154863], [2.802372, -0.027829, 18.275782], [-0.037993, 2.801469, 2.175865], [0.000106, 2.801504, 10.174584], [-0.000935, 2.76256, 18.266695], [2.786963, 0.000827, 6.035081], [2.801591, 6.2e-05, 14.093975], [5.568877, 2.800723, 6.023785], [7.9e-05, 2.801572, 14.074254], [-0.002948, 2.783161, 22.08311], [1.398295, 1.390647, 24.190217], [1.400277, 1.401453, 32.250459], [1.368446, 1.413391, 40.260948], [4.212878, 1.389876, 24.190851], [4.201778, 1.400185, 32.252147], [4.163556, 1.395481, 40.262521], [4.013704, 1.290077, 0.079144], [1.377573, 4.159139, 24.178457], [1.401564, 4.202953, 32.250459], [1.368635, 4.190891, 40.260551], [4.242089, 4.15145, 24.178114], [4.203064, 4.201685, 32.252147], [4.163879, 4.208417, 40.262404], [4.328693, 3.999181, 0.165031], [0.001874, 0.000458, 26.212164], [0.001172, 0.000191, 34.255943], [-0.000187, 0.000924, 42.242973], [2.803413, 2.813879, 26.234334], [2.800668, 2.801691, 34.255943], [2.797807, 2.803113, 42.267393], [1.392076, 1.435143, 28.231511], [1.400277, 1.401453, 36.261427], [1.437694, 1.394422, 44.254508], [4.212188, 1.435404, 28.231357], [4.201778, 1.400185, 36.25974], [4.231048, 1.418787, 44.253305], [1.407215, 4.242189, 28.235287], [1.401564, 4.202953, 36.261427], [1.429045, 4.20339, 44.253019], [4.197245, 4.241906, 28.234464], [4.203064, 4.201685, 36.25974], [4.222303, 4.196106, 44.257238], [5.604229, 5.622865, 22.233773], [5.603, 5.612079, 30.243009], [5.602168, 5.602947, 38.265224], [5.62072, 5.606422, 46.206123], [2.802681, 2.809681, 30.251784], [2.802673, 2.801447, 38.265224], [2.802352, 2.801857, 46.297744], [-0.008056, 0.048362, 24.219419], [0.00017, 6.9e-05, 32.251303], [0.08668, 0.000503, 40.27273], [2.793799, 2.851692, 24.161109], [2.80167, 2.801569, 32.251303], [2.884897, 2.801989, 40.235067], [2.793101, 2.803072, -0.046257], [0.002003, -0.086383, 28.245484], [0.00017, 6.9e-05, 36.260583], [-0.094676, 0.001788, 44.276628], [2.803614, 2.714006, 28.207947], [2.80167, 2.801569, 36.260583], [2.710161, 2.802449, 44.214067], [2.800788, -0.008558, 26.215085], [2.801632, 5.6e-05, 34.255943], [2.799997, 5.603663, 42.252532], [0.000113, 2.793676, 26.227138], [0.000209, 2.801556, 34.255943], [-0.006569, 2.802837, 42.252899], [2.799173, 0.000817, 22.141028], [2.802338, -0.016137, 30.247022], [2.80171, 8.2e-05, 38.265224], [2.777317, 0.001955, 46.241135], [0.00091, 2.783805, 30.247171], [5.603132, 2.801582, 38.265224], [5.579125, 2.802505, 46.261676]]}}, "run_times": ["r²SCAN relaxation of a strained layer in the DFT code, 4 runs (20 atoms): 18 to 73 s each on 16 vCPUs (AMD EPYC).", "r²SCAN bands and permittivity of a strained layer in the DFT code, 2 runs (20 atoms): 55 to 106 s each on 16 vCPUs (AMD EPYC).", "r²SCAN, HSE06, dielectric-dependent hybrid and spin–orbit levels of a strained layer in the DFT code, 2 runs (20 atoms): 81 to 233 s each on 16 vCPUs (AMD EPYC).", "r²SCAN relaxation of the superlattice (120 atoms): 281 s on 16 vCPUs (AMD EPYC)."]}